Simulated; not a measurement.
{"formula": "RbAcCoO4", "space_group": "P2_1/m", "property": "refractive index and optical absorption", "method": {"name": "r²SCAN+U by independent particles, moved to HSE06's gap, without excitons, local fields, phonons or spin–orbit coupling", "program": "dft", "known_error": "We have no test on magnets, and in our tests on 54 other crystals with direct gaps over 1.2 eV, it missed the refractive index measured below the gap by 3% on average."}, "notes": ["In a magnet one shift for all transitions is crude, and those within an ion's own shell, which colour many such crystals, are missing.", "The onsets share the error of HSE06's gap. In our tests on 44 magnetic insulators of 3d metals, HSE06 missed the measured gap, mostly an edge of absorption, by 0.7 eV on average, and was usually too wide.", "The remaining notes are on the crystal's structure and ground state.", "In our tests on oxides, the gap in r²SCAN with a U missed measured ones by 0.5 eV on average, and was about as often too wide as too narrow.", "r²SCAN+U can choose the wrong magnetic order, or give one to a crystal that really has none."], "values": {"refractive_index_at_long_wavelengths": 1.89, "electronic_permittivity": 3.57, "refractive_index_at_589_nm": 1.97, "refractive_index_at_589_nm_by_polarisation": {"nearly perpendicular to the ab plane": 1.91, "along b": 1.92, "at 5° from a": 2.06}, "birefringence_at_long_wavelengths": 0.122, "birefringence_at_589_nm": 0.151, "abbe_number": 14, "onset_of_direct_absorption_at_1_per_μm_eV": 3.18, "onset_above_band_gap_eV": 0.03, "onset_of_direct_absorption_at_10_per_μm_eV": 3.63, "direct_absorption_at_589_nm_per_μm": 0, "efficiency_of_an_ideal_solar_cell_0.5_μm_thick_by_direct_absorption_percent": 2.8}, "structure": {"cell": {"a": 6.177, "b": 5.762, "c": 7.77, "beta": 104.97}, "sites": [["Rb", "2e", 0.2154, 0.25, 0.4293], ["Co", "2e", 0.7302, 0.25, 0.8208], ["Ac", "2e", 0.2649, 0.25, 0.9393], ["O", "2e", 0.9063, 0.25, 0.0458], ["O", "2e", 0.9191, 0.25, 0.683], ["O", "4f", 0.4578, 0.5094, 0.1933]], "relaxed_in": "r²SCAN+U (U = 2.3 eV on Co)", "starting_structure": "a calculated one from the Alexandria database"}, "ground_state": {"method": "r²SCAN+U", "program": "dft", "energy_above_hull_meV_per_atom": 91, "magnetic_order": "antiferromagnetic"}, "notes_on_the_results": {"notes": ["Every transition is moved up by 1.27 eV, which makes the least direct gap 3.16 eV, as in HSE06. That is also its band gap, to within 0.02 eV.", "The transition across r²SCAN+U's least direct gap is forbidden or nearly so: its Kane energy 2|p|²/m is under 0.01 eV. No transition at that point up to 3.0 eV higher has a mean Kane energy of 1 eV.", "Some polarisation reaches 1 per μm at 3.16 eV, and at 3.26 eV all of them do, a spread of 0.10 eV. The first polarisation lies nearly perpendicular to the bc plane and the last at 26° from c, 68° apart.", "Up to 10 eV, the mean ε₂, smoothed by 0.1 eV, has peaks of 2.9 at 4.1 eV, 3.0 at 4.8 eV, 3.1 at 6.9 eV and 2.4 at 7.4 eV.", "Sunlight (AM1.5G) offers 1.2 mA/cm² above the band gap of 3.15 eV, of which a film 500 nm thick on a mirror, with no reflection at its front, absorbs 1.1. With only the radiative loss of a perfect absorber with that gap, a film's efficiency would be 2.8%."]}, "run_times": {"this_property": ["HSE06 single point with band energies (28 atoms, 8 k-points, bands at 3 k-points, spin-polarised): 60 s on 32 vCPUs (Intel Xeon).", "r²SCAN+U single point with independent-particle optics, 2 runs (28 atoms, 80 k-points, spin-polarised): 80 s (1 k-point for the optics, 112 empty bands) and 85 min (172 empty bands, k·p interpolation between the k-points) on 16 vCPUs (Intel Xeon).", "Together these used 23 vCPU-hours."]}}